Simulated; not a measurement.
{"formula": "AgGa2Al", "space_group": "R3m", "property": "Bader charges", "method": {"name": "r²SCAN, with Bader's analysis of the density", "program": "our DFT code", "known_error": "In our tests on over 100 crystals, our DFT code's and VASP's mean charges of an element differed by 0.01 e in the median, and by about 0.3 e at most, in perchlorates, where our DFT code's match a calculation with all the electrons."}, "notes": ["Sites are numbered by element in the order of the structure's list, and are given only where an element's atoms differ by 0.05 e or more.", "A Bader charge is not an oxidation state: in a salt it's usually smaller, and in an alloy it also counts how the atoms share the space.", "Our own script averages the atoms' charges, and gives any maximum of the density on a bond between two like atoms of a non-metal or metalloid to those atoms.", "Electrons between the atoms, as in an electride, count as an atom's unless the density has a maximum there."], "structure": {"cell": {"a": 3.009, "c": 25.9}, "sites": [["Ag", "3a", 0, 0, 0], ["Ga", "3a", 0, 0, 0.2481], ["Ga", "3a", 0, 0, 0.4177], ["Al", "3a", 0, 0, 0.8331]], "relaxed_in": "r²SCAN", "starting_structure": "a calculated one from the Alexandria database"}, "values": {"mean_charges_e": {"Ag": -0.12, "Ga": -0.32, "Al": 0.77}, "charges_of_unlike_sites_e": {"Ga1": -0.36, "Ga2": -0.29}, "mean_basin_volumes_Å3": {"Ag": 18.0, "Ga": 18.3, "Al": 13.0}}, "ground_state": {"method": "r²SCAN", "program": "our DFT code", "energy_above_hull_meV_per_atom": 92, "magnetic_order": "none"}, "run_times": {"this_property": ["Our DFT code, r²SCAN single point with Bader charges (4 atoms, 3,456 k-points): 24 s on 4 vCPUs (AMD EPYC)."]}}